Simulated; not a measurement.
{"formula": "NaRuH2Cl8", "space_group": "C2/m", "property": "refractive index and optical absorption", "method": {"name": "r²SCAN+rVV10 by independent particles, moved to HSE06's gap, without excitons, local fields, phonons or spin–orbit coupling", "program": "dft", "known_error": "We have no test on magnets, and in our tests on 54 other crystals with direct gaps over 1.2 eV, it missed the refractive index measured below the gap by 3% on average."}, "notes": ["In a magnet one shift for all transitions is crude, and those within an ion's own shell, which colour many such crystals, are missing. Local fields would lower the index and the absorption most for light polarised perpendicular to its chains.", "The onsets share the error of HSE06's gap. In our one test on a magnet of a 4d or 5d metal HSE06's gap was about 2 eV wider than the measured one, and in 44 magnetic insulators of 3d metals it missed by 0.7 eV on average.", "The remaining notes are on the crystal's structure and ground state.", "Without a U, the gap in r²SCAN+rVV10 of a compound with moments on an open d shell can be several times too narrow.", "r²SCAN+rVV10 can choose the wrong magnetic order, or give one to a crystal that really has none."], "caution": "The crystal's structure or ground state is in some doubt; see the notes after the results.", "structure": {"cell": {"a": 9.691, "b": 7.251, "c": 7.642, "beta": 92.69}, "sites": [["Na", "2a", 0, 0, 0], ["Ru", "2c", 0, 0, 0.5], ["H", "4i", 0.2808, 0, 0.8076], ["Cl", "4i", 0.2371, 0, 0.5076], ["Cl", "4i", 0.2905, 0, 0.9783], ["Cl", "8j", 0.0041, 0.2277, 0.7118]], "relaxed_in": "r²SCAN+rVV10", "starting_structure": "a calculated one from the Alexandria database"}, "values": {"refractive_index_at_long_wavelengths": 2.15, "electronic_permittivity": 4.61, "refractive_index_at_589_nm": 2.86, "refractive_index_at_589_nm_by_polarisation": {"at 5° from c": 2.56, "nearly perpendicular to the bc plane": 3.13, "along b": 2.98}, "birefringence_at_long_wavelengths": 0.122, "birefringence_at_589_nm": 0.571, "abbe_number": null, "onset_of_direct_absorption_at_1_per_μm_eV": 1.76, "onset_above_band_gap_eV": 0.03, "onset_of_direct_absorption_at_10_per_μm_eV": 2.06, "direct_absorption_at_589_nm_per_μm": 12, "efficiency_of_an_ideal_solar_cell_0.5_μm_thick_by_direct_absorption_percent": 25.6}, "ground_state": {"method": "r²SCAN+rVV10", "program": "dft", "energy_above_hull_meV_per_atom": 7, "magnetic_order": "antiferromagnetic"}, "notes_on_the_results": {"notes": ["Every transition is moved up by 0.86 eV, which makes the least direct gap 1.73 eV, as in HSE06. That is also its band gap.", "The transition across r²SCAN+rVV10's least direct gap is forbidden or nearly so: its Kane energy 2|p|²/m is under 0.01 eV. The first transition at that point whose mean Kane energy is 1 eV or more lies 2.82 eV higher.", "Some polarisation reaches 1 per μm at 1.73 eV, and at 2.07 eV all of them do, a spread of 0.34 eV. The first polarisation lies along b and the last perpendicular to the ab plane, 90° apart.", "Up to 9 eV, the mean ε₂, smoothed by 0.1 eV, has peaks of 4.9 at 2.3 eV, 4.1 at 4.7 eV and 3.5 at 6.4 eV.", "Light of 589 nm lies above the direct gap, so the index there is the real part of a complex one, which we haven't tested and which can change fast with the wavelength. The mean index doesn't rise from 656 nm to 486, where it is 2.63 and 2.28, so it has no Abbe number.", "Sunlight (AM1.5G) offers 21.7 mA/cm² above the band gap of 1.73 eV, of which a film 500 nm thick on a mirror, with no reflection at its front, absorbs 19.5. With only the radiative loss of a perfect absorber with that gap, a film's efficiency would be 25.6%.", "The remaining notes are on the crystal's structure and ground state.", "The crystal's relaxation began in space group P-1 with 12 atoms in the primitive cell, and ended within 0.03 Å of the higher symmetry of space group C2/m.", "The ground state leaves out spin–orbit coupling, which is strong on Ru, and can change or remove the moments, and with them the order and any gap."]}, "run_times": {"this_property": ["HSE06 single point with band energies (24 atoms, 3×3×3 k-mesh, bands at 8 k-points, spin-polarised): 86 s on 32 vCPUs (Intel Xeon).", "r²SCAN+rVV10 single point with independent-particle optics (24 atoms, 72 k-points, 36-point k-mesh for the optics, 193 bands, k·p interpolation between the k-points, spin-polarised): 43 s on 16 vCPUs (AMD EPYC).", "r²SCAN+rVV10 single point with independent-particle optics (24 atoms, 72 k-points, 1 k-point for the optics, 45 empty bands, spin-polarised): 31 s on 16 vCPUs (AMD EPYC).", "Together these used 66 vCPU-minutes."]}}